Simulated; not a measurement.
{"formula": "Y2Pt3CuGe4", "space_group": "P-4m2", "property": "optical response and colour of a metal", "method": {"name": "r²SCAN", "program": "dft", "known_error": "In our tests on 21 metals, its reflectance near 633 nm missed the measured one by 4 percentage points in the median, but by 19 to 28 in copper, TiN and AuAl₂, and in an earlier test by 38 in VN."}, "notes": ["The spectrum is that of independent particles, without local fields or spin–orbit coupling. The free electrons' damping isn't calculated, but taken as 0.1 eV. The transitions between bands are smeared by 0.1 eV, and their lifetimes, which would smooth peaks and dips, are left out.", "A reflectance is a flat surface's at normal incidence, and the colour is that of its mirror reflection in daylight. They and ε are means over polarisations. The film is free-standing and has that mean ε, and the sunlight is AM1.5G. The sphere is far smaller than the wavelength, and a value for a range is a mean over photon energy.", "The lowest plasmon is taken as the first energy at which ε₁ rises through zero with an ε₂ under 2, or under 5 if that zero is sharp. The strongest peak of energy loss can lie far higher. Over 8 eV ε₁ often grazes zero, so the plasmon can be many eV wide, and another zero could have counted. Its energy hasn't been tested against measurement."], "values": {"unscreened_plasma_energy_of_free_electrons_eV": 5.21, "least_unscreened_plasma_energy_over_polarisations_eV": 4.82, "polarisation_of_plasmon_and_onset": "across c", "lowest_plasmon_eV": 16.26, "interband_onset_eV": null, "reflectance_percent": {"450 nm": 42, "550 nm": 45, "633 nm": 54, "650 nm": 56}, "permittivity_at_633_nm": {"ε1": -4.0, "ε2": 12}, "interband_ε2": {"0.5 eV": 46, "0.75 eV": 34, "1 eV": 26, "1.25 eV": 21, "1.5 eV": 16, "2 eV": 11, "3 eV": 11, "5 eV": 7.9}, "plasmonic_quality_−ε1/ε2_at_633_nm": 0.34, "colour_CIELAB": {"L*": 73, "a*": 8, "b*": 5, "C*": 9}, "sunlight_absorbed_by_an_opaque_piece_percent": 41, "daylight_through_a_10_nm_film_percent": 39, "width_of_hyperbolic_range_eV": 0.0, "absorption_of_a_small_sphere_in_water_um2_per_um3": {"400 to 700 nm": 21, "700 to 1350 nm": 6.7}, "mean_interband_ε2_from_800_to_2500_nm": 27}, "structure": {"cell": {"a": 4.178, "c": 10.374}, "sites": [["Y", "2g", 0, 0.5, 0.2399], ["Pt", "1a", 0, 0, 0], ["Pt", "2g", 0, 0.5, 0.6331], ["Cu", "1b", 0.5, 0.5, 0], ["Ge", "1c", 0.5, 0.5, 0.5], ["Ge", "1d", 0, 0, 0.5], ["Ge", "2g", 0, 0.5, 0.8677]], "relaxed_in": "r²SCAN", "starting_structure": "a calculated one from the Alexandria database"}, "ground_state": {"method": "r²SCAN", "program": "dft", "energy_above_hull_meV_per_atom": 1, "magnetic_order": "none"}, "notes_on_the_results": {"notes": ["The free electrons' plasma energy is 5.21 eV (5.4 across c and 4.8 along c). The plasmon is given for light polarised across c, where the crystal conducts best. That polarisation's ε₁ first rises through zero at 2.33 eV, but with an ε₂ of 10 that is too damped to count as a plasmon. The lowest zero that is sharp, or has little loss, is the plasmon at 16.26 eV.", "For light polarised across c, the ε₂ of the transitions between bands is already over 1 at 0.3 eV, the lowest energy that is looked at, so no onset is given. A clear window, in which it stays under 1 just above the plasmon, is looked for only where the plasmon lies under 5 eV.", "At 633 nm, depending on the polarisation, it reflects 51% across c and 60% along c, a contrast of 9 points.", "Between 0.5 and 5 eV, a small sphere of it in water absorbs with its most prominent peak at 2.30 eV, where its cross-section for each volume is 23 μm² per μm³ and ε is −0.79 + 8.3i for the polarisation that absorbs most. By 5 eV that cross-section has risen further, to 53. The sphere's plasmon needs ε₁ near −3.5 and a small ε₂.", "From 4.90 eV to 5.70 eV, ε₁ is negative for one polarisation and positive for another, and that is the widest of several such stretches. But to count as hyperbolic it has to be larger in size than ε₂ in both, and no such range is 0.05 eV wide. Within that stretch it comes nearest at 5.16 eV, where ε is 1.0 + 7.1i across c and −0.89 + 8.0i along c."]}, "run_times": {"this_property": ["r²SCAN single point with independent-particle optics (10 atoms, 384 k-points, 192-point k-mesh for the optics, 157 bands, k·p interpolation between the k-points): 97 s on 4 vCPUs (AMD EPYC)."]}}